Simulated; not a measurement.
{"formula": "Sr3In4Al2", "space_group": "C2/m", "property": "optical response and colour of a metal", "method": {"name": "r²SCAN", "program": "dft", "known_error": "In our tests on 21 metals, its reflectance near 633 nm missed the measured one by 4 percentage points in the median, but by 19 to 28 in copper, TiN and AuAl₂, and in an earlier test by 38 in VN."}, "notes": ["The spectrum is that of independent particles, without local fields or spin–orbit coupling. The free electrons' damping isn't calculated, but taken as 0.1 eV. The transitions between bands are smeared by 0.1 eV, and their lifetimes, which would smooth peaks and dips, are left out.", "A reflectance is a flat surface's at normal incidence, and the colour is that of its mirror reflection in daylight. They and ε are means over polarisations. The film is free-standing and has that mean ε, and the sunlight is AM1.5G. The sphere is far smaller than the wavelength, and a value for a range is a mean over photon energy.", "The lowest plasmon is taken as the first energy at which ε₁ rises through zero with an ε₂ under 2, or under 5 if that zero is sharp. The strongest peak of energy loss can lie far higher. Over 8 eV ε₁ often grazes zero, so the plasmon can be many eV wide, and another zero could have counted. Its energy hasn't been tested against measurement."], "values": {"unscreened_plasma_energy_of_free_electrons_eV": 2.66, "least_unscreened_plasma_energy_over_polarisations_eV": 1.98, "polarisation_of_plasmon_and_onset": "in the direction in which the crystal conducts best", "lowest_plasmon_eV": 11.17, "interband_onset_eV": null, "reflectance_percent": {"450 nm": 57, "550 nm": 60, "633 nm": 58, "650 nm": 57}, "permittivity_at_633_nm": {"ε1": 2.5, "ε2": 29}, "interband_ε2": {"0.5 eV": 46, "0.75 eV": 24, "1 eV": 19, "1.25 eV": 24, "1.5 eV": 24, "2 eV": 28, "3 eV": 13, "5 eV": 3.8}, "colour_CIELAB": {"L*": 81, "a*": -1, "b*": 2, "C*": 2}, "sunlight_absorbed_by_an_opaque_piece_percent": 44, "daylight_through_a_10_nm_film_percent": 18, "width_of_hyperbolic_range_eV": 0.0, "absorption_of_a_small_sphere_in_water_um2_per_um3": {"400 to 700 nm": 14, "700 to 1350 nm": 4.4}, "mean_interband_ε2_from_800_to_2500_nm": 25}, "structure": {"cell": {"a": 11.857, "b": 4.881, "c": 9.475, "beta": 106.84}, "sites": [["Sr", "2a", 0, 0, 0], ["Sr", "4i", 0.3651, 0, 0.317], ["In", "4i", 0.1007, 0, 0.4265], ["In", "4i", 0.2817, 0, 0.9395], ["Al", "4i", 0.3337, 0, 0.6736]], "relaxed_in": "r²SCAN", "starting_structure": "a calculated one from the Alexandria database"}, "ground_state": {"method": "r²SCAN", "program": "dft", "energy_above_hull_meV_per_atom": 43, "magnetic_order": "none"}, "notes_on_the_results": {"notes": ["The free electrons' plasma energy is 2.66 eV (3.4 along b, 2.4 at 34° from c and 2.0 at 51° from a). The plasmon is given for light polarised in the direction in which the crystal conducts best. That polarisation's ε₁ first rises through zero at 0.88 eV, but with an ε₂ of 17 that is too damped to count as a plasmon. The lowest zero that is sharp, or has little loss, is the plasmon at 11.17 eV.", "Up to 8 eV, the mean ε₂ of the transitions between bands has a local peak of 28 at 1.9 eV. For light polarised in the direction in which the crystal conducts best, the ε₂ of the transitions between bands is already over 1 at 0.3 eV, the lowest energy that is looked at, so no onset is given. A clear window, in which it stays under 1 just above the plasmon, is looked for only where the plasmon lies under 5 eV.", "At 633 nm, by axis, ε is −3.5 + 26i at 52° from a, 3.8 + 28i along b and 7.2 + 32i at 35° from c. Depending on the polarisation, the reflectance runs from 57 to 60%, a contrast of 3 points.", "The absorption of a small sphere of it in water has no strong, clear peak between 0.5 and 5 eV, but rises to 134 μm² per μm³ by 5 eV. The sphere's plasmon needs ε₁ near −3.5 and a small ε₂.", "From 0.3 eV, the lowest energy that is looked at, to 0.88 eV, ε₁ is negative for one polarisation and positive for another, and that is the widest of several such stretches. But to count as hyperbolic it has to be larger in size than ε₂ in both, and no such range is 0.05 eV wide. Within that stretch it comes nearest at 0.40 eV, where ε is −43 + 55i along b and 17 + 28i at 42° from a.", "The remaining notes are on the crystal's structure and ground state.", "Another structure of this formula, one from the Materials Project in space group Cm, lies 23 meV per atom below the crystal."]}, "run_times": {"this_property": ["r²SCAN single point with independent-particle optics (9 atoms, 240 k-points, 132 bands, k·p interpolation between the k-points): 3.9 min on 4 vCPUs (Intel Xeon)."]}}